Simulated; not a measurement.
{"formula": "V2OF5", "space_group": "P1", "property": "Bader charges", "method": {"name": "r²SCAN+U (U = 1 eV on V), with Bader's analysis of the density", "program": "our DFT code", "known_error": "In our tests on over 100 crystals, our DFT code's and VASP's mean charges of an element differed by 0.01 e in the median, and by about 0.3 e at most, in perchlorates, where our DFT code's match a calculation with all the electrons."}, "notes": ["Sites are numbered by element in the order of the structure's list, and are given only where an element's atoms differ by 0.05 e or more.", "A Bader charge is not an oxidation state: in a salt it's usually smaller, and in an alloy it also counts how the atoms share the space.", "Our own script averages the atoms' charges, and gives any maximum of the density on a bond between two like atoms of a non-metal or metalloid to those atoms.", "The remaining notes are on the crystal's structure and ground state.", "In our tests on five chlorides and bromides, the gap in r²SCAN with a U was up to 1.5 eV too narrow. We have tested no fluoride, whose gap may be several eV too narrow.", "r²SCAN+U can choose the wrong magnetic order, or give one to a crystal that really has none."], "structure": {"cell": {"a": 5.117, "b": 5.135, "c": 13.264, "alpha": 89.82, "beta": 89.9, "gamma": 60.2}, "sites": [["V", "1a", 0, 0, 0], ["V", "1a", 0.0131, 0.9684, 0.4954], ["V", "1a", 0.3386, 0.2914, 0.67], ["V", "1a", 0.3758, 0.3226, 0.1588], ["V", "1a", 0.6631, 0.6644, 0.8282], ["V", "1a", 0.7138, 0.6459, 0.3363], ["O", "1a", 0.4115, 0.0086, 0.745], ["O", "1a", 0.657, 0.253, 0.083], ["O", "1a", 0.9263, 0.7137, 0.4115], ["F", "1a", 0.0006, 0.5992, 0.7454], ["F", "1a", 0.0149, 0.3881, 0.2422], ["F", "1a", 0.0684, 0.6659, 0.084], ["F", "1a", 0.0655, 0.2629, 0.5795], ["F", "1a", 0.2688, 0.0606, 0.0817], ["F", "1a", 0.2685, 0.6507, 0.5839], ["F", "1a", 0.351, 0.7112, 0.9157], ["F", "1a", 0.3465, 0.9031, 0.4143], ["F", "1a", 0.4169, 0.5836, 0.2513], ["F", "1a", 0.6033, 0.9862, 0.2479], ["F", "1a", 0.606, 0.3974, 0.7437], ["F", "1a", 0.6642, 0.0592, 0.576], ["F", "1a", 0.7445, 0.9173, 0.9143], ["F", "1a", 0.7544, 0.2984, 0.4084], ["F", "1a", 0.9507, 0.3108, 0.9108]], "relaxed_in": "r²SCAN+U (U = 1 eV on V)", "starting_structure": "a calculated one from the Materials Project"}, "values": {"mean_charges_e": {"V": 2.24, "O": -0.9, "F": -0.72}, "charges_of_unlike_sites_e": {"V1": 2.18, "V2": 2.18, "V3": 2.29, "V4": 2.29, "V5": 2.18, "V6": 2.29}, "mean_basin_volumes_Å3": {"V": 7.3, "O": 14.9, "F": 14.1}}, "ground_state": {"method": "r²SCAN+U", "program": "our DFT code", "energy_above_hull_meV_per_atom": 0, "magnetic_order": "ferrimagnetic"}, "run_times": {"this_property": ["Our DFT code, r²SCAN+U single point with Bader charges (24 atoms, 160 k-points, spin-polarised): 2.6 min on 16 vCPUs (AMD EPYC)."]}}